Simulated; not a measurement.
{"formula": "Ba3Sr9Al4O16F4", "space_group": "P422", "property": "dielectric response", "method": {"name": "r²SCAN perturbation theory, at 0 K", "program": "dft", "known_error": "In our tests against measurements, in r²SCAN, electronic permittivities of main-group and closed-shell compounds were typically 4% too high (65 crystals), and static ones under 20 were 4% off (85, mostly measured at room temperature)."}, "notes": ["The indices and the reflectance, at normal incidence, hold well below the gap and above the vibrations, and the polarisability is by Clausius and Mossotti's relation. A single permittivity is a mean over directions, and the single index and the reflectance follow from the mean electronic permittivity. The principal indices are listed lowest first, and the birefringence is their spread.", "Tensors have x along a and y in the plane of a and b, and a Born tensor is that of the atom at its site's listed position, with a row for each direction of the field. An element's sites are numbered in the structure's order.", "The listed frequencies are harmonic, at Γ and transverse, with each degenerate set given once. Stability away from Γ wasn't calculated.", "The static permittivity is for a cell that keeps its shape, so it leaves out any part from a piezoelectric strain.", "The remaining notes are on the crystal's structure and ground state.", "The gap in r²SCAN is typically 20 to 30% too narrow, by our tests."], "values": {"static_permittivity": 14.7, "electronic_permittivity": 3.28, "ionic_permittivity": 11.4, "refractive_index": 1.81, "principal_refractive_indices": [1.797, 1.816, 1.816], "birefringence": 0.019, "reflectance_below_the_gap": 0.083, "electronic_polarisability_Å3_per_formula_unit": 54.3, "static_permittivity_tensor": [[15.6, 0, 0], [0, 15.6, 0], [0, 0, 12.9]], "electronic_permittivity_tensor": [[3.3, 0, 0], [0, 3.3, 0], [0, 0, 3.23]], "born_charges_e": [{"site": "Ba1", "mean": 2.62, "tensor": [[2.76, 0, 0], [0, 2.76, 0], [0, 0, 2.34]]}, {"site": "Ba2", "mean": 2.61, "tensor": [[2.72, 0, 0], [0, 2.72, 0], [0, 0, 2.39]]}, {"site": "Ba3", "mean": 2.6, "tensor": [[2.77, 0, 0], [0, 2.77, 0], [0, 0, 2.26]]}, {"site": "Sr1", "mean": 2.5, "tensor": [[2.6, 0, 0], [0, 2.6, 0], [0, 0, 2.31]]}, {"site": "Sr2", "mean": 2.48, "tensor": [[2.42, -0.24, 0], [-0.24, 2.45, -0.01], [0, 0, 2.56]]}, {"site": "Al1", "mean": 2.42, "tensor": [[2.3, 0, 0], [0, 2.33, 0], [0, 0, 2.61]]}, {"site": "Al2", "mean": 2.41, "tensor": [[2.33, 0, 0], [0, 2.22, 0], [0, 0, 2.68]]}, {"site": "O1", "mean": -2.15, "tensor": [[-2.15, 0.11, 0.18], [0.11, -2.13, -0.17], [0.14, -0.14, -2.17]]}, {"site": "O2", "mean": -2.13, "tensor": [[-2.04, 0.15, -0.22], [0.16, -2.16, 0.15], [-0.2, 0.12, -2.2]]}, {"site": "F1", "mean": -1.39, "tensor": [[-1.38, 0.03, 0], [-0.03, -1.38, 0], [0, 0, -1.4]]}, {"site": "F2", "mean": -1.38, "tensor": [[-1.42, -0.04, 0], [0.04, -1.42, 0], [0, 0, -1.29]]}], "infrared_active_frequencies_cm-1": [69, 81, 82, 88, 96, 97, 100, 117, 121, 131, 136, 136, 156, 157, 165, 171, 172, 178, 184, 192, 196, 206, 211, 217, 235, 237, 247, 249, 269, 272, 289, 294, 312, 400, 419, 424, 426, 448, 457, 667, 679, 692, 710, 731, 803], "permittivity_that_each_adds": [1.18, 0.01, 0.09, 0.03, 0.01, 0.0, 0.82, 0.0, 0.01, 0.71, 0.0, 0.04, 0.01, 0.16, 0.01, 0.07, 0.07, 1.95, 2.01, 0.75, 0.0, 0.33, 0.7, 1.38, 0.0, 0.02, 0.04, 0.01, 0.02, 0.11, 0.07, 0.0, 0.01, 0.0, 0.0, 0.07, 0.19, 0.05, 0.0, 0.01, 0.01, 0.28, 0.0, 0.18, 0.0], "other_optical_frequencies_cm-1": [118, 121, 132, 140, 145, 156, 160, 173, 184, 192, 194, 214, 244, 246, 254, 257, 276, 317, 349, 359, 362, 418, 427, 454, 492, 678, 680, 687, 700, 724, 735], "highest_polar_longitudinal_frequency_cm-1": 808}, "structure": {"cell": {"a": 6.868, "c": 11.187}, "sites": [["Ba", "1a", 0, 0, 0], ["Ba", "1b", 0, 0, 0.5], ["Ba", "1c", 0.5, 0.5, 0], ["Sr", "1d", 0.5, 0.5, 0.5], ["Sr", "8p", 0.1694, 0.3322, 0.2512], ["Al", "2e", 0.5, 0, 0], ["Al", "2f", 0.5, 0, 0.5], ["O", "8p", 0.1396, 0.3616, 0.8963], ["O", "8p", 0.1429, 0.3633, 0.6024], ["F", "2g", 0, 0, 0.2515], ["F", "2h", 0.5, 0.5, 0.2567]], "relaxed_in": "r²SCAN", "starting_structure": "a calculated one from the Materials Project"}, "ground_state": {"method": "r²SCAN", "program": "dft", "energy_above_hull_meV_per_atom": 0, "magnetic_order": "none"}, "notes_on_the_results": {"notes": ["Of the 11.4 that the ions add to the mean permittivity, 2.01 comes from the vibration at 184 cm⁻¹ (kinetic energy 59% O, 21% Sr and 13% Al), 1.95 from that at 178 cm⁻¹ (55% O and 31% Sr) and 1.38 from that at 217 cm⁻¹ (55% O and 32% Sr). The lowest vibration that adds 0.1 or more is at 69 cm⁻¹ (90% Sr), and adds 1.18. The polar vibrations' mean frequency, weighted by what each adds and taken over inverse squares, is 137 cm⁻¹.", "The lowest optical vibration's kinetic energy is 90% Sr, and the highest one's 55% O and 45% Al."]}, "run_times": {"this_property": ["r²SCAN DFPT Γ-point phonons, permittivity and Born charges with their ground state (36 atoms, 16 k-points, further k-points of its own for the field's response): 84 s on 16 vCPUs (AMD EPYC)."]}}